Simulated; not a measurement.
{"formula": "CaZr4Pd5", "space_group": "P4/mmm", "property": "orbital make-up of the electronic states", "method": {"name": "r²SCAN, with Löwdin's projections of the states", "program": "our DFT code", "known_error": "In our tests on 61 crystals, our DFT code and VASP agreed within 0.05 eV on a centre and 1 point on a share nine times in ten, but another choice of orbitals often changes a share by 10 to 60% of itself, and typically moves a centre by 0.1 eV, or by 0.3 for an early metal's d and 0.7 for a metal's p."}, "notes": ["Our DFT code projects the states on free atoms' orbitals, made orthogonal by Löwdin's method, and our own script averages over energy, so counts and shares are approximate.", "A shell's centre is the mean energy of the middle 80% of its filled states, over all its element's atoms, and its marks are the means around their 10% and 90% points. Its count includes its share of the bonds, so a formally empty shell has one too.", "Energies are from the Fermi level, and states are counted down to −12 eV, or −17 for Zr 4d. A shell may have gaps between its marks, so its centre is a mean and needn't be a level. Weight in a distant band can pull a mark far out, and the centre too.", "Densities of states are of both spins, and are converged to about 5%, except beside narrow peaks and in dips. Those at the Fermi level are averaged over about 0.1 eV, so beside a steep edge they take in its tail.", "The rest of the states lies in shells that aren't named, such as most elements' outer s, or in no orbital, as between the atoms. Most metals' empty p shells aren't projected on, so their neighbours' counts and shares take in part of that weight.", "The empty d shell of Ca is projected on for the shares, and not for the counts.", "The d shell of Ca is wide enough to take in part of the neighbours' states, so its weight at the Fermi level can be too high."], "structure": {"cell": {"a": 3.446, "c": 16.429}, "sites": [["Ca", "1a", 0, 0, 0], ["Zr", "2g", 0, 0, 0.2128], ["Zr", "2g", 0, 0, 0.4071], ["Pd", "1d", 0.5, 0.5, 0.5], ["Pd", "2h", 0.5, 0.5, 0.132], ["Pd", "2h", 0.5, 0.5, 0.3138]], "relaxed_in": "r²SCAN", "starting_structure": "a calculated one from the Alexandria database"}, "values": {"filled_shells": {"Zr 4d": {"electrons_per_atom": 2.9, "centre_eV": -2.48, "lower_mark_eV": -4.8, "upper_mark_eV": -0.2}, "Pd 4d": {"electrons_per_atom": 9.2, "centre_eV": -3.74, "lower_mark_eV": -4.8, "upper_mark_eV": -2.4}}, "states_at_the_fermi_level_per_eV_per_atom": 0.77, "mean_states_per_eV_per_atom_in_ranges_from_the_fermi_level": {"−1.5 to 0 eV": 0.61, "−0.3 to 0 eV": 0.79, "0 to 0.3 eV": 0.83, "0 to 1.5 eV": 0.96}, "shares_at_the_fermi_level_percent": {"Zr 4d": 64, "Pd 4d": 16, "Ca 3d": 5, "the rest": 16}, "states_at_the_fermi_level_per_eV_per_atom_of_its_element": {"Ca 3d": 0.35, "Zr 4d": 1.22, "Pd 4d": 0.24}}, "ground_state": {"method": "r²SCAN", "program": "our DFT code", "energy_above_hull_meV_per_atom": 61, "magnetic_order": "none"}, "notes_on_the_results": {"notes": ["Within 1.5 eV of the Fermi level the density of states, per eV and atom and averaged over about 0.1 eV, is highest (1.31) at +0.50 eV. Within 1.5 eV of the Fermi level it is lowest (0.41) at the lower end of that range."]}, "run_times": {"this_property": ["Our DFT code, r²SCAN single point with density of states, 2 runs (10 atoms, 300 k-points, 1,444-point k-mesh for the density of states): 20 s each on 16 vCPUs (AMD EPYC).", "Of these, the runs added for the analysis of the shells (methods run: r²SCAN) used 5.3 vCPU-minutes.", "Of these, the runs added for the analysis of the Fermi level (methods run: r²SCAN) used 5.3 vCPU-minutes.", "A calculation may also rest on runs that weren't added for it."]}}